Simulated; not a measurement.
{"material": "amorphous B₅₉Mg₂₄Ge₁₇ oxide", "family": "silicate glasses and oxynitrides", "design": {"base": "B", "second": "Ge", "second_percent": 17, "third": "Mg", "third_percent": 24, "fourth": null, "fourth_percent": 0, "nitrogen": 0}, "nominal_atomic_percent": {"B": 23.94, "Ge": 6.9, "Mg": 9.74, "O": 59.43}, "method": "One cell of this glass, which learned potentials quenched from the melt and DFT then relaxed. One cell's values scatter about the glass's. Springs kept the hot anions from pairing. So fast a quench leaves more disorder than a real glass has, and the composition may really crystallise or unmix. VASP then calculated the cells in r²SCAN+rVV10 at one k-point, without spin. A cell counts as relaxed if no force is over 0.15 eV/Å. A learned potential proposes how the ions follow a strain or a field, and directions in which it slides are pinned. That can leave one cell's modulus a fifth too high. The moduli are Voigt's averages, an upper bound. Neighbours are counted within 1.32 times the cation's usual distance to its three nearest anions, and their means are over the cations. The mean bond length averages each kind of bond's median. The formation energy is from the elements' crystals and molecules, whose runs had their own cutoff and k-meshes, with no correction. The electrons' responses are plain r²SCAN's. The spectrum is of independent electrons on a finer mesh, with the empty bands raised by HSE06's shift. Tauc's line is fitted where α is 30,000 to 200,000 per cm, and no gap is given where it ends well below the cells' lowest transitions. The index is at 633 nm, from ε∞ in a finite field, with that spectrum's dispersion.", "check_against_measurements": {"summary": "Against measurements on dense films and bulk glasses of oxides and oxynitrides, this method's mean error, and its root-mean-square error in a change, were: density 1% low and 5% (45 cases); Young's modulus 18% low and 21% (29 cases); index 1% high and 3% (34 cases); dielectric constant κ 3% low and 37% (76 cases); Tauc gap 13% low and 23% (31 cases, and 1 with no value). Over amorphous materials of all sorts, they were 1% high and 2% for 50 bond lengths, and 1% high and 13% for 53 coordination numbers. No formation energy or thermal conductivity was compared.", "properties": {"density": {"bar": "met", "least_change_taken_as_resolved": "12%"}, "Young's modulus": {"bar": "missed, with an error in a change of 21% (23% among films), against a bar of 11% and 64% for predicting no change", "least_change_taken_as_resolved": "26%"}, "refractive index": {"bar": "missed, with an error in a change of 4.1% among films, against a bar of 3.5% and 19% for predicting no change", "least_change_taken_as_resolved": "7%"}, "dielectric constant κ": {"bar": "missed, with an error in a change of 37% (45% among films), against a bar of 15% and 90% for predicting no change", "least_change_taken_as_resolved": "57%"}, "Tauc gap": {"bar": "missed, with an error in a change of 23%, against a bar of 9% and 39% for predicting no change", "least_change_taken_as_resolved": "26%"}, "mean bond length": {"bar": "missed, with an error in a change of 2.7% among films, against a bar of 2% and 22% for predicting no change", "least_change_taken_as_resolved": "4%"}, "mean coordination number": {"bar": "missed, with an error in a change of 13% (15% among films), against a bar of 10% and 69% for predicting no change", "least_change_taken_as_resolved": "17%"}}}, "atoms_in_the_cell": {"B": 24, "Ge": 7, "Mg": 10, "O": 60}, "density_g_per_cm3": 2.85, "youngs_modulus_gpa": 55.525, "mean_coordination": 3.732, "mean_bond_length_angstrom": 1.673, "formation_energy_ev_per_atom": -2.456, "static_dielectric_constant": 6.136, "refractive_index": 1.602, "tauc_gap_ev": 5.772, "bulk_modulus_gpa": 28.316, "shear_modulus_gpa": 23.664, "electronic_dielectric_constant": 2.53, "hse06_gap_between_levels_at_gamma_ev": 5.165, "failures": [], "structure_from_the_learned_potential": {"cubic_cell_side_angstrom": 10.548, "positions_angstrom": {"B": [[8.416, 6.155, 6.89], [4.085, 2.219, 9.318], [2.927, 7.294, 3.475], [6.69, 9.192, 5.646], [6.4, 2.963, 8.735], [2.143, 2.142, 8.097], [0.533, 1.948, 1.772], [4.879, 4.54, 5.082], [0.084, 4.462, 4.53], [7.24, 5.359, 1.396], [9.832, 0.777, 6.338], [8.178, 9.631, 3.837], [8.938, 10.409, 8.464], [2.42, 4.846, 0.142], [1.866, 8.932, 9.717], [2.448, 0.683, 2.743], [2.486, 4.143, 4.619], [0.073, 7.249, 0.125], [4.444, 1.33, 3.896], [4.812, 7.877, 4.791], [7.046, 7.693, 0.19], [0.303, 2.416, 9.891], [3.14, 5.676, 8.508], [8.838, 2.765, 4.962]], "Ge": [[7.275, 8.437, 8.139], [2.42, 7.432, 6.186], [8.746, 3.016, 0.981], [8.777, 7.442, 2.273], [1.575, 10.112, 7.107], [3.922, 10.34, 0.427], [1.458, 5.481, 2.449]], "Mg": [[0.496, 6.217, 8.048], [5.421, 4.757, 10.23], [9.622, 8.358, 5.774], [7.408, 10.508, 0.751], [7.337, 5.098, 4.413], [8.718, 4.963, 9.381], [6.174, 2.316, 6.024], [6.69, 1.594, 3.094], [5.53, 5.967, 7.187], [4.518, 4.074, 2.369]], "O": [[8.475, 4.747, 0.87], [2.612, 4.338, 3.262], [1.223, 4.05, 5.168], [3.519, 1.156, 9.916], [3.21, 0.717, 3.878], [2.14, 6.903, 4.525], [2.507, 6.875, 2.248], [0.063, 5.358, 3.489], [5.402, 1.032, 4.812], [7.92, 9.72, 5.245], [9.631, 3.061, 9.95], [7.496, 1.916, 1.265], [4.793, 2.219, 2.901], [8.877, 9.072, 7.825], [0.661, 7.586, 6.61], [3.6, 4.042, 5.392], [6.03, 8.497, 4.697], [7.697, 6.116, 2.662], [2.835, 9.136, 6.424], [6.522, 8.418, 9.684], [1.236, 4.785, 0.882], [0.981, 2.499, 8.724], [1.153, 9.607, 8.733], [7.849, 8.39, 1.073], [8.497, 0.009, 9.676], [2.154, 5.289, 9.398], [4.445, 5.715, 8.728], [5.288, 2.766, 9.647], [6.977, 4.17, 9.017], [9.986, 6.582, 9.708], [2.481, 6.076, 7.353], [3.622, 4.568, 0.62], [9.57, 1.69, 5.372], [3.2, 9.075, 9.942], [8.356, 6.587, 5.616], [9.316, 5.382, 7.5], [5.852, 4.403, 6.063], [7.745, 10.442, 2.922], [7.32, 6.688, 7.742], [9.372, 0.866, 7.609], [10.301, 7.134, 1.503], [9.063, 8.528, 3.637], [0.131, 10.239, 6.017], [2.147, 1.205, 7.112], [4.068, 7.995, 3.65], [2.693, 10.424, 1.686], [1.306, 1.454, 2.764], [6.825, 6.376, 0.306], [10.005, 2.692, 2.185], [5.275, 5.083, 3.933], [9.383, 4.037, 4.897], [6.278, 9.232, 6.953], [6.206, 4.493, 1.526], [1.178, 8.023, 10.465], [5.509, 10.244, 0.958], [3.315, 2.831, 8.344], [6.646, 2.074, 7.8], [0.816, 1.756, 0.433], [7.547, 2.754, 4.553], [4.414, 7.173, 5.907]]}}, "structure_relaxed_by_dft": {"cubic_cell_side_angstrom": 10.472, "positions_angstrom": {"B": [[8.39, 6.12, 6.835], [4.089, 2.204, 9.316], [2.952, 7.252, 3.381], [6.675, 9.171, 5.604], [6.394, 2.949, 8.673], [2.156, 2.153, 8.041], [0.473, 1.907, 1.791], [4.78, 4.489, 5.043], [10.457, 4.5, 4.502], [7.14, 5.33, 1.413], [9.799, 0.795, 6.271], [8.178, 9.586, 3.801], [8.961, 10.338, 8.418], [2.36, 4.77, 0.123], [1.907, 8.886, 9.636], [2.36, 0.602, 2.781], [2.381, 4.125, 4.582], [0.097, 7.198, 0.096], [4.343, 1.243, 3.921], [4.841, 7.811, 4.715], [6.974, 7.649, 0.215], [0.287, 2.396, 9.827], [3.121, 5.617, 8.425], [8.722, 2.734, 4.879]], "Ge": [[7.258, 8.397, 8.098], [2.453, 7.387, 6.109], [8.649, 3.019, 0.972], [8.753, 7.353, 2.289], [1.605, 10.054, 7.028], [3.913, 10.264, 0.496], [1.369, 5.508, 2.405]], "Mg": [[0.524, 6.175, 7.972], [5.369, 4.733, 10.174], [9.588, 8.322, 5.716], [7.408, 10.403, 0.751], [7.235, 5.032, 4.382], [8.675, 4.935, 9.287], [6.122, 2.258, 5.977], [6.554, 1.519, 3.0], [5.539, 5.898, 7.159], [4.412, 3.998, 2.35]], "O": [[8.387, 4.756, 0.855], [2.502, 4.322, 3.224], [1.116, 4.069, 5.142], [3.484, 1.196, 9.973], [3.11, 0.625, 3.929], [2.142, 6.901, 4.436], [2.518, 6.825, 2.162], [10.455, 5.426, 3.48], [5.338, 0.95, 4.803], [7.91, 9.699, 5.207], [9.54, 3.051, 9.866], [7.411, 1.89, 1.21], [4.649, 2.146, 2.913], [8.864, 9.011, 7.757], [0.699, 7.567, 6.562], [3.5, 4.001, 5.355], [6.045, 8.459, 4.642], [7.613, 6.075, 2.681], [2.893, 9.087, 6.378], [6.48, 8.403, 9.635], [1.173, 4.74, 0.859], [1.011, 2.515, 8.693], [1.197, 9.603, 8.676], [7.851, 8.303, 1.065], [8.541, 10.466, 9.643], [2.114, 5.23, 9.3], [4.42, 5.687, 8.678], [5.316, 2.714, 9.615], [6.915, 4.195, 8.919], [9.893, 6.55, 9.617], [2.488, 6.008, 7.255], [3.56, 4.452, 0.59], [9.492, 1.711, 5.326], [3.247, 9.022, 9.873], [8.3, 6.572, 5.569], [9.295, 5.325, 7.414], [5.776, 4.337, 6.013], [7.74, 10.377, 2.871], [7.312, 6.644, 7.723], [9.383, 0.876, 7.563], [10.287, 7.064, 1.495], [9.066, 8.475, 3.62], [0.168, 10.183, 5.925], [2.148, 1.238, 7.036], [4.119, 7.912, 3.556], [2.642, 10.276, 1.721], [1.216, 1.374, 2.79], [6.67, 6.35, 0.357], [9.894, 2.698, 2.197], [5.174, 5.032, 3.893], [9.202, 4.045, 4.819], [6.256, 9.191, 6.91], [6.134, 4.424, 1.552], [1.214, 7.939, 10.335], [5.498, 10.181, 1.073], [3.35, 2.804, 8.308], [6.666, 2.06, 7.74], [0.758, 1.71, 0.452], [7.434, 2.679, 4.459], [4.433, 7.102, 5.832]]}}, "run_times": ["melt and quench on the learned potential PET-MAD-S 1.6 (with VASP's single points, to correct its pressure), 6 runs (99 to 101 atoms): 6,198 to 7,380 s each on 4 vCPUs (AMD EPYC).", "r²SCAN+rVV10 relaxation in VASP, 6 runs (99 to 101 atoms): 371 to 1,265 s each on 16 vCPUs (AMD EPYC, Intel Xeon).", "r²SCAN response to a field in VASP, 4 runs (99 to 101 atoms): 863 to 1,599 s each on 16 vCPUs (AMD EPYC, Intel Xeon).", "r²SCAN+rVV10 force constants in VASP, 4 runs (99 to 101 atoms): 866 to 1,182 s each on 16 vCPUs (AMD EPYC).", "r²SCAN+rVV10 elastic constants in VASP, 5 runs (99 to 101 atoms): 1,508 to 2,894 s each on 16 vCPUs (AMD EPYC, Intel Xeon).", "HSE06 levels in VASP, 4 runs (99 to 101 atoms): 130 to 218 s each on 16 vCPUs (AMD EPYC, Intel Xeon).", "r²SCAN optical spectrum in VASP, 4 runs (99 to 101 atoms): 595 to 674 s each on 16 vCPUs (AMD EPYC).", "r²SCAN response to a field in VASP (again, by damped steps, as the Born charges had missed their sum rule), 2 runs (99 to 101 atoms): 1,127 to 1,203 s each on 16 vCPUs (Intel Xeon).", "r²SCAN+rVV10 elastic constants in VASP, with no result: 2,852 s on 16 vCPUs (AMD EPYC)."]}